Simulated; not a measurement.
{"formula": "Ca2Ru2O7", "space_group": "Fd-3m", "property": "Bader charges", "method": {"name": "r²SCAN, with Bader's analysis of the density", "program": "our DFT code", "known_error": "In our tests on over 100 crystals, our DFT code's and VASP's mean charges of an element differed by 0.01 e in the median, and by about 0.3 e at most, in perchlorates, where our DFT code's match a calculation with all the electrons."}, "notes": ["Sites are numbered by element in the order of the structure's list, and are given only where an element's atoms differ by 0.05 e or more.", "A Bader charge is not an oxidation state: in a salt it's usually smaller, and in an alloy it also counts how the atoms share the space.", "Our own script averages the atoms' charges, and gives any maximum of the density on a bond between two like atoms of a non-metal or metalloid to those atoms.", "The remaining notes are on the crystal's structure and ground state.", "A real form can lie above another if it is made at high pressure or temperature. DFT can also misrank two forms, as r²SCAN puts rutile above anatase, and hcp Co above bcc.", "r²SCAN can choose the wrong magnetic order, or give one to a crystal that really has none."], "caution": "The crystal's structure or ground state is in some doubt; see the notes after the results.", "structure": {"origin_choice": 2, "cell": {"a": 10.196}, "sites": [["Ca", "16c", 0, 0, 0], ["Ru", "16d", 0.5, 0.5, 0.5], ["O", "8a", 0.125, 0.125, 0.125], ["O", "48f", 0.4311, 0.125, 0.125]], "relaxed_in": "r²SCAN", "starting_structure": "a calculated one from the Materials Project"}, "values": {"mean_charges_e": {"Ca": 1.6, "Ru": 2.18, "O": -1.08}, "charges_of_unlike_sites_e": {"O1": -1.44, "O2": -1.02}, "mean_basin_volumes_Å3": {"Ca": 11.6, "Ru": 9.8, "O": 12.8}}, "ground_state": {"method": "r²SCAN", "program": "our DFT code", "energy_above_hull_meV_per_atom": 9, "magnetic_order": "antiferromagnetic"}, "notes_on_the_results": {"notes": ["The remaining notes are on the crystal's structure and ground state.", "The crystal lies 9 meV per atom above another structure of this formula, one built by analogy with a form of Ca₂Os₂O₇, in space group Ima2.", "In its magnetic order, a distortion shifts atoms by up to 0.05 Å, which is averaged out in the structure that is given.", "Without a U, the gap in r²SCAN of a compound with moments on an open d shell can be several times too narrow.", "The ground state leaves out spin–orbit coupling, which is strong on Ru, and can change or remove the moments, and with them the order and any gap."]}, "run_times": {"this_property": ["Our DFT code, r²SCAN single point with Bader charges (44 atoms, 72 k-points, spin-polarised): 1.8 min on 16 vCPUs (Intel Xeon)."]}}